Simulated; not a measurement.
{"formula": "CrAs2F", "space_group": "P-1", "property": "relaxed structure and formation energy", "method": {"name": "r²SCAN", "program": "dft", "known_error": "On magnetic metals in our tests, it missed measured formation enthalpies by 0.08 eV per atom and volumes by 2% on average. Its competing phases and elements may have used any of our builds. Put on one zero, their energies agreed within 0.13 meV per atom in nine of ten, but about one magnetic run in fifty ended in another state."}, "notes": ["A learned potential took the relaxation's first steps, and DFT finished it. No distortion of lower symmetry was looked for, except any that an order of spins or orbitals brings, so the crystal may be unstable against one.", "The hull is built from a list of measured and predicted phases of these elements, in the same method. Most of those were relaxed by a learned potential and then loosely by DFT, which in a few left the potential's cell as it was.", "In our tests the cohesive energies of 22 transition metals missed by 0.4 eV per atom on average, and a compound carries its elements' errors in proportion.", "The states at the Fermi level are averaged over about 0.1 eV.", "A label such as As1 counts that element's sites, in the structure's order.", "The crystal's structure is within 0.1 Å of space group C2/m.", "r²SCAN can give a metal moments that are too large, or that the real one lacks, and can choose the wrong order."], "values": {"formation_energy_eV_per_atom": -0.987, "energy_above_hull_meV_per_atom": 185, "cohesive_energy_eV_per_atom": 3.51, "band_gap_eV": 0.0, "states_at_fermi_level_per_eV_per_atom": 0.2, "unenhanced_sommerfeld_coefficient_mJ_per_K2_per_mol_of_atoms": 0.47, "density_g_per_cm3": 5.0, "volume_Å3_per_atom": 18.35, "magnetic_order": "antiferromagnetic", "kind_of_order_is_decided_in_this_method": true, "net_moment_μB_per_formula_unit": 0.0, "dimensions_of_bonding": 3, "is_polar": false, "nearest_neighbours_Å": {"Cr–F": 1.91, "As–As": 2.39}, "neighbours": {"Cr": "2 F at 1.91 Å (171° apart) and 4 As (2 at 2.62, 1 at 2.68 and 1 at 2.69 Å)", "As1": "2 As at 2.39 and 2.60 Å and 2 Cr at 2.68 and 2.69 Å", "As2": "2 As at 2.44 and 2.45 Å and 2 Cr at 2.62 Å", "F": "2 Cr at 1.91 Å (171° apart)"}, "shortest_distances_of_other_pairs_Å": {"Cr–Cr": 3.8}, "lowest_mixture_of_other_formulas": [{"formula": "CrAs2", "space_group": "Pnnm", "share_of_atoms": 0.5, "formation_energy_eV_per_atom": -0.276, "structure_is_by_analogy": true}, {"formula": "CrF3", "space_group": "R-3c", "share_of_atoms": 0.333, "formation_energy_eV_per_atom": -3.105, "structure_is_from": "the Materials Project"}, {"formula": "As", "share_of_atoms": 0.167}], "energy_above_that_mixture_meV_per_atom": 185}, "structure": {"cell": {"a": 3.802, "b": 4.34, "c": 9.171, "alpha": 88.56, "beta": 78.1, "gamma": 82.51}, "sites": [["Cr", "2i", 0.1264, 0.4984, 0.2493], ["As", "2i", 0.2037, 0.1872, 0.4998], ["As", "2i", 0.2068, 0.9979, 0.086], ["F", "2i", 0.3658, 0.5015, 0.7666]], "relaxed_in": "r²SCAN", "before_relaxation": {"source": "a calculated one from the Alexandria database", "space_group": "I-42d", "cell": {"a": 3.663, "c": 21.449}, "sites": [["Cr", "4a", 0, 0, 0], ["As", "8d", 0.2244, 0.25, 0.125], ["F", "4b", 0, 0, 0.5]]}}, "notes_on_the_results": {"notes": ["The crystal's relaxation began in space group I-42d with 8 atoms in the primitive cell, and didn't keep that symmetry.", "The formation energy is relative to antiferromagnetic bcc Cr, black As (not its usual form) and F₂ molecules.", "Another structure of this formula, one from Alexandria in space group I-42d, lies 546 meV per atom above the crystal.", "Its electrons could fill whole bands, but these overlap the next by at least 1.17 eV."]}, "run_times": {"relaxation_and_ground_state": ["The learned potential PET-OMat, first guess at the structure, which DFT may not use (8 atoms): 8 s on 4 vCPUs (AMD EPYC).", "r²SCAN single point, 45 runs (spin-polarised): from 12 s (8 atoms, 72 k-points) to 6.0 min (16 atoms, 324 k-points) on 4 vCPUs, summing to 55 min.", "r²SCAN single point, 24 runs (spin-polarised): from 15 s (16 atoms, 162 k-points, light settings) to 2.2 min (32 atoms, 300 k-points) on 16 vCPUs, summing to 19 min.", "r²SCAN relaxation, 29 runs (spin-polarised): from 15 s (8 atoms, 256 k-points, 7 steps) to 14 min (16 atoms, 140 k-points, 16 steps) on 16 vCPUs, summing to 53 min.", "r²SCAN relaxation (8 atoms, 280 k-points, spin-polarised, 9 steps): 3.5 min on 4 vCPUs (Intel Xeon).", "r²SCAN single point with band energies (16 atoms, 360 k-points, bands at 427 k-points, spin-polarised): 3.2 min on 16 vCPUs (Intel Xeon).", "Together these used 24 vCPU-hours."]}}